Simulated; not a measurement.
{"formula": "KAsF6", "space_group": "R-3m", "property": "effective masses", "method": {"name": "r²SCAN without spin–orbit coupling or phonons, as the bare bands' conductivity masses, averaged over each edge's carriers at 300 K", "program": "The DFT code and BoltzTraP2 26.3.1", "known_error": "We have no test on bands as narrow as its holes', whose masses depend strongly on the functional, and whose real carriers often hop as small polarons, while in our tests the electrons' masses of 12 semiconductors were 8% off HSE06's."}, "notes": ["A carrier's mass is the harmonic mean over directions.", "The distance to the next band is the least at one k-point, among the states within 0.1 eV of the edge.", "The remaining notes are on the crystal's structure and ground state.", "A measured crystal that otherwise matches it is reported with a distortion to a lower symmetry, which the calculated one lacks.", "The gap of a halide in r²SCAN is typically 25 to 35% too narrow, by our tests."], "structure": {"cell": {"a": 7.376, "c": 7.153}, "sites": [["K", "3a", 0, 0, 0], ["As", "3b", 0, 0, 0.5], ["F", "18h", 0.1104, 0.8896, 0.6424]], "relaxed_in": "r²SCAN", "starting_structure": "a calculated one from the Materials Project"}, "values": {"electron_mass_mₑ": 0.89, "electron_masses_by_direction_mₑ": {"in the ab plane": 0.9, "along c": 0.88}, "electron_density_of_states_mass_mₑ": 0.87, "effective_density_of_conduction_states_at_300_K_per_cm3": 2e+19, "conduction_bottom_at": "Γ", "distance_to_the_next_conduction_band_eV": 4.6, "hole_mass_mₑ": 4.2, "hole_masses_by_direction_mₑ": {"in the ab plane": 3.3, "along c": 9.0}, "hole_density_of_states_mass_mₑ": 4.3, "effective_density_of_valence_states_at_300_K_per_cm3": 2.3e+20, "valence_top_at": "Γ", "distance_to_the_next_valence_band_eV": 0.33}, "ground_state": {"method": "r²SCAN", "program": "dft", "energy_above_hull_meV_per_atom": 0, "magnetic_order": "none"}, "run_times": {"this_property": ["r²SCAN single point with band energies, 3 runs (8 atoms, 100 k-points): from 8 s (bands at 61 k-points) to 24 s (bands at 72 k-points) on 4 vCPUs (AMD EPYC), summing to 43 s.", "r²SCAN single point with band energies, 2 runs (8 atoms, 100 k-points, bands at 320 k-points): 8 to 9 s each on 16 vCPUs (AMD EPYC).", "BoltzTraP2, band interpolation and Boltzmann transport (8 atoms, 4 bands, 210 irreducible k-points): 5 s on 4 vCPUs (AMD EPYC).", "Together these used 7.7 vCPU-minutes."]}}